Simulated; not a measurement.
{"formula": "Ga4Al3", "space_group": "P6_3/m", "property": "orbital make-up of the electronic states", "method": {"name": "r²SCAN, with Löwdin's projections of the states", "program": "our DFT code", "known_error": "In our tests on 61 crystals, our DFT code and VASP agreed within 0.05 eV on a centre and 1 point on a share nine times in ten, but another choice of orbitals often changes a share by 10 to 60% of itself, and typically moves a centre by 0.1 eV, or by 0.3 for an early metal's d and 0.7 for a metal's p."}, "notes": ["Our DFT code projects the states on free atoms' orbitals, made orthogonal by Löwdin's method, and our own script averages over energy, so counts and shares are approximate.", "A shell's centre is the mean energy of the middle 80% of its filled states, over all its element's atoms, and its marks are the means around their 10% and 90% points. Its count includes its share of the bonds, so a formally empty shell has one too.", "Energies are from the Fermi level, and states are counted down to −17 eV. A shell may have gaps between its marks, so its centre is a mean and needn't be a level. Weight in a distant band can pull a mark far out, and the centre too.", "Densities of states are of both spins, and are converged to about 5%, except beside narrow peaks and in dips. Those at the Fermi level are averaged over about 0.1 eV, so beside a steep edge they take in its tail.", "The rest of the states lies in shells that aren't named, such as most elements' outer s, or in no orbital, as between the atoms."], "values": {"filled_shells": {"Ga 4s": {"electrons_per_atom": 1.2, "centre_eV": -5.62, "lower_mark_eV": -10.2, "upper_mark_eV": -1.1}, "Ga 4p": {"electrons_per_atom": 1.9, "centre_eV": -4.07, "lower_mark_eV": -9.0, "upper_mark_eV": -0.7}, "Al 3p": {"electrons_per_atom": 1.9, "centre_eV": -4.25, "lower_mark_eV": -9.0, "upper_mark_eV": -0.8}}, "states_at_the_fermi_level_per_eV_per_atom": 0.36, "mean_states_per_eV_per_atom_in_ranges_from_the_fermi_level": {"−1.5 to 0 eV": 0.38, "−0.3 to 0 eV": 0.37, "0 to 0.3 eV": 0.33, "0 to 1.5 eV": 0.39}, "shares_at_the_fermi_level_percent": {"Ga 4p": 44, "Al 3p": 27, "Ga 4s": 16, "the rest": 13}, "states_at_the_fermi_level_per_eV_per_atom_of_its_element": {"Ga 4s": 0.099, "Ga 4p": 0.27, "Al 3p": 0.23}}, "structure": {"cell": {"a": 10.43, "c": 2.77}, "sites": [["Ga", "2c", "1/3", "2/3", 0.25], ["Ga", "6h", 0.2573, 0.0608, 0.25], ["Al", "6h", 0.4623, 0.3711, 0.25]], "relaxed_in": "r²SCAN", "starting_structure": "a calculated one from the Alexandria database"}, "ground_state": {"method": "r²SCAN", "program": "our DFT code", "energy_above_hull_meV_per_atom": 152, "magnetic_order": "none"}, "notes_on_the_results": {"notes": ["Within 1.5 eV of the Fermi level the density of states, per eV and atom and averaged over about 0.1 eV, is highest (0.45) at +0.90 eV. Within 1.5 eV of the Fermi level it is lowest (0.31) at the lower end of that range."]}, "run_times": {"this_property": ["Our DFT code, r²SCAN single point with density of states (14 atoms, 208 k-points, 1,536-point k-mesh for the density of states): 25 s on 16 vCPUs (Intel Xeon)."]}}